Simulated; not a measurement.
{"material": "amorphous Hf₆₁Al₂₃Ti₁₆ oxide", "family": "amorphous high-κ oxides", "design": {"base": "Hf", "second": "Ti", "second_percent": 16, "third": "Al", "third_percent": 23, "fourth": null, "fourth_percent": 0, "nitrogen": 0}, "nominal_atomic_percent": {"Al": 7.97, "Hf": 21.14, "O": 65.34, "Ti": 5.55}, "method": "One cell of this glass, which learned potentials quenched from the melt and DFT then relaxed. One cell's values scatter about the glass's. Springs kept the hot anions from pairing. So fast a quench leaves more disorder than a real glass has, and the composition may really crystallise or unmix. VASP then calculated the cells in r²SCAN+rVV10 at one k-point, without spin. A cell counts as relaxed if no force is over 0.15 eV/Å. A learned potential proposes how the ions follow a strain or a field, and directions in which it slides are pinned. That can leave one cell's modulus a fifth too high. The moduli are Voigt's averages, an upper bound. Neighbours are counted within 1.32 times the cation's usual distance to its three nearest anions, and their means are over the cations. The mean bond length averages each kind of bond's median. The formation energy is from the elements' crystals and molecules, whose runs had their own cutoff and k-meshes, with no correction. The electrons' responses are plain r²SCAN's. The spectrum is of independent electrons on a finer mesh, with the empty bands raised by HSE06's shift. Tauc's line is fitted where α is 30,000 to 200,000 per cm, and no gap is given where it ends well below the cells' lowest transitions. The index is at 633 nm, from ε∞ in a finite field, with that spectrum's dispersion.", "check_against_measurements": {"summary": "Against measurements on dense films and bulk glasses of oxides and oxynitrides, this method's mean error, and its root-mean-square error in a change, were: density 1% low and 5% (45 cases); Young's modulus 18% low and 21% (29 cases); index 1% high and 3% (34 cases); dielectric constant κ 3% low and 37% (76 cases); Tauc gap 13% low and 23% (31 cases, and 1 with no value). Over amorphous materials of all sorts, they were 1% high and 2% for 50 bond lengths, and 1% high and 13% for 53 coordination numbers. No formation energy or thermal conductivity was compared.", "properties": {"density": {"bar": "met", "least_change_taken_as_resolved": "12%"}, "Young's modulus": {"bar": "missed, with an error in a change of 21% (23% among films), against a bar of 11% and 64% for predicting no change", "least_change_taken_as_resolved": "26%"}, "refractive index": {"bar": "missed, with an error in a change of 4.1% among films, against a bar of 3.5% and 19% for predicting no change", "least_change_taken_as_resolved": "7%"}, "dielectric constant κ": {"bar": "missed, with an error in a change of 37% (45% among films), against a bar of 15% and 90% for predicting no change", "least_change_taken_as_resolved": "57%"}, "Tauc gap": {"bar": "missed, with an error in a change of 23%, against a bar of 9% and 39% for predicting no change", "least_change_taken_as_resolved": "26%"}, "mean bond length": {"bar": "missed, with an error in a change of 2.7% among films, against a bar of 2% and 22% for predicting no change", "least_change_taken_as_resolved": "4%"}, "mean coordination number": {"bar": "missed, with an error in a change of 13% (15% among films), against a bar of 10% and 69% for predicting no change", "least_change_taken_as_resolved": "17%"}}}, "atoms_in_the_cell": {"Al": 8, "Hf": 21, "O": 64, "Ti": 5}, "density_g_per_cm3": 7.578, "youngs_modulus_gpa": 154.123, "mean_coordination": 5.912, "mean_bond_length_angstrom": 2.029, "formation_energy_ev_per_atom": -3.545, "static_dielectric_constant": 17.966, "refractive_index": 2.065, "tauc_gap_ev": 4.572, "bulk_modulus_gpa": 130.998, "shear_modulus_gpa": 59.1, "electronic_dielectric_constant": 4.132, "hse06_gap_between_levels_at_gamma_ev": 3.344, "failures": [], "structure_from_the_learned_potential": {"cubic_cell_side_angstrom": 10.524, "positions_angstrom": {"Al": [[1.232, 6.6, 5.503], [6.257, 2.508, 1.863], [4.61, 8.201, 10.248], [9.077, 5.149, 5.959], [6.515, 4.403, 7.964], [2.45, 4.735, 0.326], [5.031, 8.293, 2.643], [6.215, 9.522, 5.302]], "Hf": [[1.846, 7.323, 8.387], [7.208, 7.285, 8.179], [9.353, 9.056, 9.837], [1.138, 1.063, 9.832], [8.165, 4.436, 2.949], [4.215, 10.234, 7.958], [1.826, 1.786, 5.502], [7.781, 10.122, 2.59], [1.57, 8.094, 1.24], [3.921, 0.405, 2.1], [3.36, 4.465, 6.37], [8.714, 1.768, 4.894], [5.529, 3.087, 4.485], [7.158, 1.274, 7.582], [6.032, 5.403, 0.753], [2.852, 9.391, 5.183], [4.083, 2.666, 9.543], [8.76, 2.608, 10.168], [0.726, 1.002, 2.376], [9.746, 6.076, 0.616], [10.08, 9.534, 6.689]], "O": [[10.381, 2.281, 8.778], [10.247, 4.82, 7.248], [4.78, 3.794, 7.898], [7.175, 0.159, 4.408], [2.006, 3.208, 7.134], [1.931, 5.063, 4.682], [6.795, 2.453, 5.936], [9.486, 0.611, 3.267], [2.525, 6.218, 6.795], [2.884, 7.914, 10.079], [9.427, 8.84, 4.889], [7.437, 2.571, 3.333], [5.747, 9.9, 1.981], [7.762, 9.409, 0.529], [0.457, 9.85, 0.845], [8.664, 0.52, 6.549], [2.346, 1.016, 1.061], [1.889, 7.864, 4.49], [7.778, 5.975, 4.244], [5.26, 4.917, 5.55], [2.415, 0.364, 3.642], [1.054, 2.596, 3.556], [0.262, 10.084, 8.681], [5.557, 1.219, 8.873], [6.42, 5.601, 9.28], [9.824, 4.427, 10.002], [3.484, 0.604, 6.307], [7.453, 8.268, 3.228], [10.046, 4.654, 2.294], [3.323, 8.838, 2.058], [10.149, 7.637, 2.214], [7.405, 1.228, 1.243], [2.586, 3.969, 1.967], [8.063, 0.707, 9.381], [7.319, 3.621, 0.768], [5.944, 10.298, 6.858], [0.354, 7.615, 10.045], [10.066, 6.279, 4.974], [4.656, 9.945, 10.286], [0.466, 7.709, 6.985], [8.871, 3.836, 4.826], [6.499, 7.875, 6.04], [8.52, 8.817, 7.968], [10.301, 1.864, 0.801], [3.073, 8.717, 7.289], [10.458, 2.073, 5.761], [8.491, 7.146, 9.795], [5.029, 1.746, 3.118], [1.472, 6.049, 1.26], [7.577, 3.114, 8.477], [4.259, 4.544, 0.05], [5.3, 7.281, 1.05], [2.941, 1.013, 8.896], [1.145, 10.357, 5.83], [5.057, 6.847, 3.652], [3.605, 2.957, 5.034], [5.868, 4.277, 2.664], [7.543, 5.551, 6.947], [1.8, 5.423, 9.196], [7.908, 5.956, 1.539], [5.018, 1.844, 0.676], [2.102, 3.124, 9.945], [5.52, 8.162, 8.736], [4.739, 9.306, 4.311]], "Ti": [[1.319, 4.388, 3.057], [6.405, 0.226, 10.522], [6.138, 6.44, 4.933], [9.115, 7.512, 3.785], [0.658, 3.972, 8.467]]}}, "structure_relaxed_by_dft": {"cubic_cell_side_angstrom": 10.463, "positions_angstrom": {"Al": [[1.215, 6.577, 5.454], [6.238, 2.484, 1.867], [4.552, 8.205, 10.271], [9.029, 5.129, 5.93], [6.48, 4.369, 7.899], [2.422, 4.703, 0.329], [5.189, 8.236, 2.672], [6.226, 9.457, 5.241]], "Hf": [[1.806, 7.301, 8.329], [7.124, 7.258, 8.123], [9.296, 9.0, 9.755], [1.136, 1.041, 9.763], [8.128, 4.403, 2.926], [4.203, 10.152, 7.898], [1.818, 1.788, 5.496], [7.81, 10.047, 2.585], [1.586, 8.052, 1.272], [3.931, 0.372, 2.019], [3.338, 4.449, 6.353], [8.69, 1.773, 4.871], [5.485, 3.053, 4.455], [7.119, 1.252, 7.543], [5.987, 5.367, 0.75], [2.843, 9.328, 5.089], [4.049, 2.63, 9.487], [8.716, 2.574, 10.129], [0.772, 1.02, 2.369], [9.678, 6.05, 0.603], [10.019, 9.479, 6.617]], "O": [[10.303, 2.247, 8.719], [10.233, 4.83, 7.183], [4.756, 3.743, 7.872], [7.169, 0.187, 4.372], [2.021, 3.175, 7.137], [1.917, 5.027, 4.686], [6.775, 2.463, 5.922], [9.476, 0.627, 3.258], [2.519, 6.207, 6.749], [2.852, 7.878, 10.025], [9.258, 8.788, 4.796], [7.404, 2.552, 3.318], [5.792, 9.886, 1.944], [7.759, 9.319, 0.569], [0.491, 9.799, 0.822], [8.627, 0.507, 6.505], [2.355, 1.052, 1.024], [1.843, 7.814, 4.377], [7.674, 5.92, 4.233], [5.25, 4.873, 5.575], [2.42, 0.338, 3.566], [1.031, 2.596, 3.578], [0.303, 9.972, 8.583], [5.527, 1.166, 8.834], [6.326, 5.59, 9.202], [9.759, 4.399, 9.933], [3.464, 0.578, 6.241], [7.164, 8.222, 3.273], [9.996, 4.613, 2.248], [3.378, 8.754, 2.021], [10.004, 7.641, 2.194], [7.415, 1.221, 1.241], [2.574, 3.929, 1.971], [8.04, 0.639, 9.335], [7.31, 3.624, 0.803], [5.918, 10.241, 6.783], [0.346, 7.564, 9.994], [9.985, 6.247, 4.883], [4.556, 9.951, 10.34], [0.435, 7.642, 6.884], [8.857, 3.828, 4.783], [6.43, 7.815, 6.038], [8.467, 8.747, 7.885], [10.258, 1.86, 0.8], [3.038, 8.656, 7.216], [10.403, 2.095, 5.813], [8.421, 7.105, 9.726], [5.001, 1.709, 3.096], [1.451, 6.015, 1.269], [7.51, 3.081, 8.477], [4.224, 4.507, 0.059], [5.335, 7.254, 1.051], [2.92, 0.996, 8.815], [1.118, 10.285, 5.711], [4.9, 6.758, 3.635], [3.566, 2.952, 5.005], [5.818, 4.247, 2.658], [7.535, 5.514, 6.932], [1.798, 5.401, 9.146], [7.857, 5.96, 1.564], [5.038, 1.858, 0.662], [2.06, 3.104, 9.89], [5.493, 8.257, 8.755], [4.747, 9.255, 4.268]], "Ti": [[1.308, 4.376, 3.053], [6.384, 0.188, 0.025], [6.03, 6.409, 4.893], [8.969, 7.423, 3.742], [0.649, 3.945, 8.43]]}}, "run_times": ["melt and quench on the learned potential PET-MAD-S 1.6 (with VASP's single points, to correct its pressure), 6 runs (98 to 101 atoms): 9,953 to 17,351 s each on 4 vCPUs (AMD EPYC).", "r²SCAN+rVV10 relaxation in VASP, 6 runs (98 to 101 atoms): 328 to 1,413 s each on 16 vCPUs (AMD EPYC, Intel Xeon).", "r²SCAN response to a field in VASP, 4 runs (98 to 101 atoms): 847 to 1,923 s each on 16 vCPUs (AMD EPYC, Intel Xeon).", "r²SCAN+rVV10 force constants in VASP, 4 runs (98 to 101 atoms): 601 to 1,578 s each on 16 vCPUs (AMD EPYC).", "r²SCAN+rVV10 elastic constants in VASP, 6 runs (98 to 101 atoms): 719 to 2,538 s each on 16 vCPUs (AMD EPYC, Intel Xeon).", "HSE06 levels in VASP, 4 runs (98 to 101 atoms): 141 to 320 s each on 16 vCPUs (AMD EPYC, Intel Xeon).", "r²SCAN optical spectrum in VASP, 4 runs (98 to 101 atoms): 606 to 1,064 s each on 16 vCPUs (AMD EPYC, Intel Xeon)."]}